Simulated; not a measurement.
{"formula": "CsNpSe2", "space_group": "P6_3/mmc", "property": "refractive index and optical absorption", "method": {"name": "r²SCAN+rVV10 by independent particles, moved to HSE06's gap, without excitons, local fields, phonons or spin–orbit coupling", "program": "dft", "known_error": "In our test on PbTe, whose gap spin–orbit coupling nearly closes, this method falsely made it a solar cell of 28% efficiency."}, "notes": ["Spin–orbit coupling, which is left out, splits a partly filled f shell, and may change the gap and this spectrum markedly.", "The onsets share the error of HSE06's gap. We have no test on such magnets, and in our tests on four magnetic dioxides of actinides HSE06 missed the measured gap by 0.3 eV on average.", "The remaining notes are on the crystal's structure and ground state.", "A partly filled 5f shell has several states in r²SCAN, and a calculation can end in one that is up to 0.1 eV per atom above the lowest, with another gap and another ranking of the magnetic orders.", "The ground state's moments on neptunium are the spins alone, without the orbital moments that spin–orbit coupling brings. The real moments on neptunium, and their order, may be quite different, or they may vanish.", "r²SCAN puts the filled 5f levels of neptunium too high and the empty ones too low, so the real gap may be much wider than r²SCAN's.", "The ground state's two gaps alone don't show whether spin–orbit coupling has inverted the bands.", "With spin–orbit coupling a gap in r²SCAN+rVV10 is usually too narrow, unless the bands are inverted, so it needn't be nearer the real one than the gap without.", "r²SCAN+rVV10 can choose the wrong magnetic order, or give one to a crystal that really has none."], "caution": "Some of these results are doubtful; see the notes after them.", "structure": {"cell": {"a": 4.336, "c": 16.654}, "sites": [["Cs", "2c", "1/3", "2/3", 0.25], ["Np", "2a", 0, 0, 0], ["Se", "4f", "1/3", "2/3", 0.5956]], "relaxed_in": "r²SCAN+rVV10", "starting_structure": "a calculated one from the Alexandria database"}, "values": {"refractive_index_at_long_wavelengths": 2.41, "electronic_permittivity": 5.86, "refractive_index_at_589_nm": 2.77, "refractive_index_at_589_nm_by_polarisation": {"across c": 2.95, "along c": 2.38}, "birefringence_at_long_wavelengths": 0.389, "birefringence_at_589_nm": 0.873, "abbe_number": null, "onset_of_direct_absorption_at_1_per_μm_eV": 1.57, "onset_above_band_gap_eV": 0.26, "onset_of_direct_absorption_at_10_per_μm_eV": 2.07, "direct_absorption_at_589_nm_per_μm": 12, "efficiency_of_an_ideal_solar_cell_0.5_μm_thick_by_direct_absorption_percent": 24.4}, "ground_state": {"method": "r²SCAN+rVV10", "program": "dft", "energy_above_hull_meV_per_atom": 0, "magnetic_order": "ferromagnetic", "kind_of_order_is_decided_in_this_method": false}, "notes_on_the_results": {"notes": ["Spin–orbit coupling takes much of r²SCAN+rVV10's gap, so this spectrum, which lacks it, may be far from the real one.", "Every transition is moved up by 0.88 eV, which makes the least direct gap 1.57 eV, as in HSE06. The band gap in HSE06 is 1.32 eV, and without phonons nothing is absorbed between the two.", "The transition across r²SCAN+rVV10's least direct gap, at M, is weak: its Kane energy 2|p|²/m is 0.91 eV, as a mean over polarisations (1.4 across c and 0.00 along c). The first transition at that point whose mean Kane energy is 1 eV or more lies 0.54 eV higher.", "Some polarisation reaches 1 per μm at 1.57 eV, and at 1.69 eV all of them do, a spread of 0.12 eV. By axis, it is first reached at 1.57 eV across c and 1.69 eV along c.", "Up to 9 eV, the mean ε₂, smoothed by 0.1 eV, has peaks of 3.6 at 2.2 eV, 2.4 at 2.9 eV, 5.4 at 5.1 eV and 8.0 at 7.9 eV.", "Light of 589 nm lies above the direct gap, so the index there is the real part of a complex one, which we haven't tested and which can change fast with the wavelength. The mean index doesn't rise from 656 nm to 486, where it is 2.73 and 2.29, so it has no Abbe number.", "The mean indices, the absorption, its onsets and the efficiency are from n and k averaged over the three principal polarisations, whose permittivities are the eigenvalues of the complex tensor. The electronic permittivity is the mean of those eigenvalues in the static limit, and so needn't be the mean index squared. At 589 nm the three polarisations have indices of 2.38, 2.67 and 3.25, and coefficients 4πk/λ of 2.6, 6.2 and 27 per μm. The calculated state has less symmetry than the space group, so the principal polarisations aren't those that the space group singles out, and this spectrum is that of one domain. A figure across c is from ε averaged over that plane. The onsets that are given for single polarisations are for linear ones, which needn't be these. Where the polarisations differ much, a real film or powder can be far from their mean, depending on its grains' size and orientation.", "Sunlight (AM1.5G) offers 35.5 mA/cm² above the band gap of 1.32 eV, of which a film 500 nm thick on a mirror, with no reflection at its front, absorbs 26.1 by direct transitions. With only the radiative loss of a perfect absorber with that gap, a film's efficiency would be 24.4%. That is as uncertain as the absorption near the edge.", "The shift exceeds the gap that it corrects, so the strength of the absorption near the edge is uncertain. Where that absorption is strong, the index is uncertain too, even at long wavelengths. In a magnet one shift for all transitions is crude, and those within an ion's own shell, which colour many such crystals, are missing. Its magnetic order, with its orbitals, has less symmetry than the given structure, and so adds to any difference between polarisations. Domains, or warmth, would average that part out. With Np, spin–orbit coupling could lower the edge by anything from almost nothing to about 1.2 eV, and no value from this spectrum is corrected for that. If p, d or f levels of Np form a band edge, spin–orbit coupling mixes them, which can brighten a weak or forbidden transition, though not one that parity forbids, and can shrink the spread between polarisations. r²SCAN+rVV10 misplaces the f levels of Np, so the transitions from or to them are unreliable.", "The order of its orbitals, or a slight distortion, splits polarisations that the given structure makes alike, so the spread of the onsets is unsure, and the birefringence may owe something to that order.", "The remaining notes are on the crystal's structure and ground state.", "The magnetic order is undecided, since the lowest states are too close to rank with confidence.", "The gap depends on the order: in r²SCAN+rVV10 and on the same k-points, another state, with opposed spins and no net moment, has a gap that is 0.16 eV wider.", "A distortion to a lower symmetry shifts atoms by up to 0.01 Å, which is averaged out in the structure that is given."]}, "run_times": {"this_property": ["HSE06 single point with band energies, 2 runs (8 atoms, 30 k-points, bands at 5 k-points, spin-polarised): 2.8 to 5.9 min each on 16 vCPUs (AMD EPYC).", "PBEsol+U single point, 3 runs (8 atoms, 12 k-points, spin-polarised): 15 s to 2.0 min each on 4 vCPUs (Intel Xeon), summing to 2.6 min.", "PBEsol+U search for the lowest filling of the orbitals (8 atoms, 12 k-points, spin-polarised, light settings): 36 s on 4 vCPUs (Intel Xeon).", "r²SCAN+rVV10 single point with independent-particle optics, 2 runs (8 atoms, 160 k-points, spin-polarised): 58 s (1 k-point for the optics, 38 empty bands) and 5.9 min (71 empty bands, k·p interpolation between the k-points) on 16 vCPUs (AMD EPYC).", "Together these used 4.4 vCPU-hours."]}}